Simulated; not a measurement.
{"formula": "ZnSbO2Cl", "space_group": "P2_1/m", "property": "Mössbauer parameters", "of": {"nucleus": "121Sb"}, "method": {"name": "r²SCAN+rVV10", "program": "dft", "known_error": "In our tests its isomer shifts missed 16 measured ones by 0.5 mm/s on average, and its quadrupole couplings missed 83 measured ones of various elements, three of them Sb's, by 10% in the median."}, "notes": ["The parameters are for atoms at rest. Velocities are for the γ ray of 37.13 keV. The coupling is eQVzz, for the ground level's tabulated quadrupole moment Q of −543 mb (Stone, IAEA, INDC(NDS)-0833, 2021).", "The isomer shift is against InSb, from the density at the nucleus by a straight line that is fitted to the measured shifts of 16 sites. In our tests that line put InSb itself at +0.47 mm/s, and not at zero. How well it ranks similar crystals hasn't been tested.", "Spin–orbit coupling is left out, which can move the gradients at and beside Sb. In our tests it moved some heavy elements' by next to nothing, and Bi's in Bi₂Se₃ by over half.", "The remaining notes are on the crystal's structure and ground state.", "The gap in r²SCAN+rVV10 is typically 20 to 30% too narrow, by our tests."], "values": {"sites": {"Sb": {"isomer_shift_mm_per_s": -5.33, "quadrupole_coupling_mm_per_s": 13.66, "Vzz_1e21_V_per_m2": -31.2, "asymmetry": 0.19, "Vzz_axis": "at 37° to its shortest bond (to O)"}}}, "structure": {"cell": {"a": 5.726, "b": 3.95, "c": 7.18, "beta": 83.29}, "sites": [["Zn", "2e", 0.1276, 0.25, 0.1093], ["Sb", "2e", 0.2001, 0.25, 0.6034], ["O", "2e", 0.0052, 0.25, 0.8564], ["O", "2e", 0.9536, 0.25, 0.4031], ["Cl", "2e", 0.5005, 0.25, 0.182]], "relaxed_in": "r²SCAN+rVV10", "starting_structure": "a calculated one, made by putting other elements into a structure from the Materials Project or the Crystallography Open Database and relaxing it with the learned potential PET-OMat"}, "ground_state": {"method": "r²SCAN+rVV10", "program": "dft", "energy_above_hull_meV_per_atom": 14, "magnetic_order": "none"}, "notes_on_the_results": {"notes": ["By Löwdin's projections, Sb's valence shell holds 1.75 s and 1.89 p electrons, of which the p orbital along the axis of Vzz holds 0.80 electrons, and the two across it 0.55 each on average. These counts move charge from anions to cations, so they compare only between sites with like neighbours, and to about 0.03 electron. In our tests such counts followed large changes of a gradient, but not always those of about 10%. In a few test crystals an s electron was worth about −19 mm/s of shift, and a p electron +1."]}, "run_times": {"this_property": ["r²SCAN+rVV10 single point with electric field gradients (10 atoms, 240 k-points): 16 s on 4 vCPUs (AMD EPYC).", "r²SCAN+rVV10 single point (10 atoms, 240 k-points): 26 s on 4 vCPUs (Intel Xeon).", "Together these used 2.8 vCPU-minutes."]}}